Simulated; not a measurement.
{"formula": "SrRhPdBi2", "space_group": "P2_1/m", "property": "optical response and colour of a metal", "method": {"name": "r²SCAN+rVV10", "program": "dft", "known_error": "In our tests on 21 metals, its reflectance near 633 nm missed the measured one by 4 percentage points in the median, but by 19 to 28 in copper, TiN and AuAl₂, and in an earlier test by 38 in VN."}, "notes": ["The spectrum is that of independent particles, without local fields or spin–orbit coupling. The free electrons' damping isn't calculated, but taken as 0.1 eV. The transitions between bands are smeared by 0.1 eV, and their lifetimes, which would smooth peaks and dips, are left out.", "A reflectance is a flat surface's at normal incidence, and the colour is that of its mirror reflection in daylight. They and ε are means over polarisations. The film is free-standing and has that mean ε, and the sunlight is AM1.5G. The sphere is far smaller than the wavelength, and a value for a range is a mean over photon energy. The dip is the lowest clear local minimum from 390 to 750 nm, and its place is only rough.", "The lowest plasmon is taken as the first energy at which ε₁ rises through zero with an ε₂ under 2, or under 5 if that zero is sharp. The strongest peak of energy loss can lie far higher. Over 8 eV ε₁ often grazes zero, so the plasmon can be many eV wide, and another zero could have counted. Its energy hasn't been tested against measurement."], "values": {"unscreened_plasma_energy_of_free_electrons_eV": 4.07, "least_unscreened_plasma_energy_over_polarisations_eV": 3.07, "polarisation_of_plasmon_and_onset": "in the direction in which the crystal conducts best", "lowest_plasmon_eV": 11.32, "interband_onset_eV": null, "reflectance_percent": {"450 nm": 32, "550 nm": 45, "633 nm": 52, "650 nm": 55}, "permittivity_at_633_nm": {"ε1": -4.1, "ε2": 7.9}, "dip_in_reflectance": {"wavelength_nm": 420, "reflectance_percent": 31}, "interband_ε2": {"0.5 eV": 57, "0.75 eV": 39, "1 eV": 32, "1.25 eV": 24, "1.5 eV": 16, "2 eV": 7.7, "3 eV": 7.3, "5 eV": 7.7}, "plasmonic_quality_−ε1/ε2_at_633_nm": 0.53, "colour_CIELAB": {"L*": 73, "a*": 2, "b*": 14, "C*": 15}, "sunlight_absorbed_by_an_opaque_piece_percent": 42, "daylight_through_a_10_nm_film_percent": 48, "width_of_hyperbolic_range_eV": 0.0, "absorption_of_a_small_sphere_in_water_um2_per_um3": {"400 to 700 nm": 27, "700 to 1350 nm": 6.8}, "mean_interband_ε2_from_800_to_2500_nm": 32}, "structure": {"cell": {"a": 4.884, "b": 4.805, "c": 10.399, "beta": 92.03}, "sites": [["Sr", "2e", 0.2389, 0.25, 0.2438], ["Rh", "2e", 0.2615, 0.25, 0.6195], ["Pd", "2e", 0.8107, 0.25, 0.0013], ["Bi", "2e", 0.2924, 0.25, 0.8751], ["Bi", "2e", 0.7526, 0.25, 0.5015]], "relaxed_in": "r²SCAN+rVV10", "starting_structure": "a calculated one from the Open Quantum Materials Database"}, "ground_state": {"method": "r²SCAN+rVV10", "program": "dft", "energy_above_hull_meV_per_atom": 18, "magnetic_order": "none"}, "notes_on_the_results": {"notes": ["The free electrons' plasma energy is 4.07 eV (4.5 along b, 4.5 along a and 3.1 along c). The plasmon is given for light polarised in the direction in which the crystal conducts best. That polarisation's ε₁ first rises through zero at 2.16 eV, but with an ε₂ of 7.0 that is too damped to count as a plasmon. The lowest zero that is sharp, or has little loss, is the plasmon at 11.32 eV.", "Up to 8 eV, the mean ε₂ of the transitions between bands has a local peak of 9.4 at 3.6 eV. For light polarised in the direction in which the crystal conducts best, the ε₂ of the transitions between bands is already over 1 at 0.3 eV, the lowest energy that is looked at, so no onset is given. A clear window, in which it stays under 1 just above the plasmon, is looked for only where the plasmon lies under 5 eV.", "At 633 nm, by axis, ε is −9.0 + 7.6i along c, −2.2 + 7.3i along b and −1.3 + 8.7i perpendicular to the bc plane. Depending on the polarisation, the reflectance runs from 44 to 69%, a contrast of 25 points.", "Between 0.5 and 5 eV, a small sphere of it in water absorbs with its most prominent peak at 2.48 eV, where its cross-section for each volume is 34 μm² per μm³ and ε is −2.7 + 4.4i for the polarisation that absorbs most. By 5 eV that cross-section has risen further, to 60. The sphere's plasmon needs ε₁ near −3.5 and a small ε₂.", "From 5.28 eV to 6.80 eV, ε₁ is negative for one polarisation and positive for another, and that is the widest of several such stretches. But to count as hyperbolic it has to be larger in size than ε₂ in both, and no such range is 0.05 eV wide. Within that stretch it comes nearest at 5.92 eV, where ε is −1.2 + 6.0i along b and 1.5 + 5.5i along c."]}, "run_times": {"this_property": ["r²SCAN+rVV10 single point with independent-particle optics (10 atoms, 252 k-points, 126-point k-mesh for the optics, 176 bands, k·p interpolation between the k-points): 45 s on 16 vCPUs (AMD EPYC)."]}}